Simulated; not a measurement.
{"formula": "GdRh2Si2", "space_group": "I4/mmm", "property": "sound speeds, the Debye temperature, and rough estimates of the thermal conductivity", "method": {"name": "Christoffel's equation for sound, starting from the crystal as relaxed in AM05", "program": "VASP 6.6.1", "run_in": "AM05", "by_quantity": ["Debye temperature, longitudinal speed of sound, transverse speed of sound: AM05, from the elastic constants"], "in_general": "The elastic constants, from strained cells in the ground state's own method, give the speeds and the Debye temperature. Cahill's model gives the conductivity of a glass, and Slack's formula a rough one for the crystal, with no scattering calculated and the anharmonicity guessed from Poisson's ratio. In our test on 51 measured crystals, with r²SCAN's elastic constants, Slack's was typically off by a factor of 2.6, either way. The ground state's own program gives the stresses. Our own scripts fit the elastic constants to them, and apply the published formulas."}, "values": {"longitudinal_sound_speed_of_a_polycrystal_in_km/s": 5.86, "shear_sound_speed_of_a_polycrystal_in_km/s": 3.38, "Debye_mean_of_the_sound_speeds_in_km/s": 3.74, "highest_sound_speed_in_any_direction_in_km/s": 6.25, "lowest_sound_speed_in_any_direction_in_km/s": 2.94, "acoustic_impedance_of_a_polycrystal_in_MRayl": 50.8, "Debye_temperature_from_the_elastic_constants_in_K": 442, "least_lattice_thermal_conductivity_at_300_K_by_Cahill's_model_in_W/(m_K)": 0.97, "lattice_thermal_conductivity_at_300_K_by_Slack's_formula_in_W/(m_K)": null}, "structure": {"cell": {"a": 4.015, "c": 9.97}, "sites": [["Gd", "2a", 0, 0, 0], ["Rh", "4d", 0, 0.5, 0.25], ["Si", "4e", 0, 0, 0.3776]], "relaxed_in": "AM05", "starting_structure": "a calculated one from the Materials Project"}, "notes_on_the_results": {"notes": ["Sound, from the elastic constants by VASP's AM05: in a polycrystal 5.86 km/s lengthwise and 3.38 in shear, from a bulk modulus of 165 GPa, a shear modulus of 99.2 GPa and a density of 8.66 g/cm³. Its acoustic impedance is 50.8 MRayl.", "The three waves' speeds in km/s are 5.65, 3.98 and 3.42 along a; 5.63, 3.42 and 3.42 along c. Over all directions they range from 2.94 to 6.25.", "Debye temperature: 442 K, from a mean speed of 3.74 km/s, which is over the single crystal's directions and weights the slowest waves most.", "Cahill's model gives 0.97 W/(m K) at 300 K for the conductivity that its lattice would have as a glass, which is roughly the least that it could have.", "In AM05 it is a metal, whose electrons carry and scatter heat, so Slack's estimate is left out."]}, "run_times": {"this_calculation": ["The learned potential PET-OMat, finite-difference Hessian to precondition DFT's relaxation, 5 runs (10 atoms): 9 to 10 s each on 4 vCPUs (AMD EPYC), summing to 47 s.", "VASP, AM05 relaxation in a fixed cell for the elastic constants, 5 runs (10 atoms, 1,176 k-points, spin-polarised): from 11 min (2 steps) to 78 min (3 steps) on 16 vCPUs, summing to 3.3 h.", "Together these used 54 vCPU-hours."]}}